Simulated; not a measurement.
{"material": "La(111) on YOF(0001) (rhombohedral oxyfluoride structure)", "family": "metal films on oxides and halides", "design": {"metal": "La(111)", "substrate": "YOF(0001)"}, "interface": "La(111) on YOF(0001) (rhombohedral oxyfluoride structure)", "metal_structure": "fcc", "model": "A clean film on a clean face, at 0 K. It is strained to a common cell with at least six of its atoms to a layer, and never to a smaller one or a multiple of that, even where the two lattices match, so it usually meets the face at many different sites. The work of adhesion is the work to part them, or twice the metal's surface energy if that is less. The contact angle follows from it by the Young–Dupré equation.", "method": "r²SCAN+rVV10 with PAW at 450 eV, in the DFT code. The learned potential PET-MAD searched for the face's reconstruction and the film's placing, and DFT relaxed the lowest that it found, with the ceramic's lower half held and the film's outer layers rigid. There is no dipole correction. Each material's crystal and surface energy, and an insulator's band edges, were calculated once beforehand, and aren't among this design's timed runs.", "check_against_measurements": {"summary": "The work of adhesion was compared with published wetting, mostly read at second hand (Harding 1970, Ogino 1973, Li 1992, Gladkikh 2015, and others). Nearly all is of liquid drops, whose works were divided by 0.78, the median ratio of the liquids' measured tensions to the calculated surface energies. On 46 pairs, changes were 0.73 J/m² off, against 0.84 for predicting none, but changes of substrate alone were no better than predicting none, and Fe, Co and Ni on silica came out about 1 J/m² too low. So the least change is supported only for a change of metal. A single contact angle, fitted to all pairs, does better, at 0.60. Pairs that reacted in the laboratory were left out, though some are allowed here, such as Ti on MgO. The angle was not scored, and the height and the barrier are unchecked. Three pairs that were found later, on Y₂O₃ and BaTiO₃, were missed by 0.4 to 0.6 J/m², and leave those figures nearly as they are. Only 16 of the listed crystals were compared, so the rest are unchecked, as are films of Sb, Bi and compounds.", "properties": {"work of adhesion": {"bar": "missed, with an error in a change of 0.73 J/m² where at most 0.45 was allowed, and 73% of signs right where 80% were needed", "least_change_taken_as_resolved": "0.8 J/m²"}}, "failed": {"a work of adhesion's change between two substrates": "an error in a change of 0.68 J/m², against a bar of 0.45 and 0.60 for predicting no change"}}, "caution": "Some of these results are doubtful; see the notes after them.", "work_of_adhesion_J_per_m2": 0.84, "work_to_part_J_per_m2": 0.84, "work_to_part_before_sides_relax_J_per_m2": 0.97, "work_to_part_by_PET_MAD_J_per_m2": 0.89, "given_back_as_sides_relax_J_per_m2": {"film": 0.13, "ceramic": 0.0}, "contact_angle_degrees": 91, "metal_surface_energy_J_per_m2": 0.85, "ceramic_surface_energy_mean_of_both_faces_J_per_m2": 0.68, "first_layer_above_highest_ceramic_atom_angstrom": 2.5, "first_layer_to_nearest_ceramic_atom": {"La–F": {"least_angstrom": 2.48, "mean_angstrom": 2.51, "film_atoms": 7, "film_atoms_near_the_least": 7, "near_means_within_angstrom": 0.35}, "La–Y": {"least_angstrom": 4.13, "mean_angstrom": 4.16, "film_atoms": 7, "film_atoms_near_the_least": 7, "near_means_within_angstrom": 0.35}, "La–O": {"least_angstrom": 4.6, "mean_angstrom": 4.65, "film_atoms": 7, "film_atoms_near_the_least": 7, "near_means_within_angstrom": 0.35}}, "in_the_top_angstrom_of_a_cell_of_the_bare_face": "1 F", "area_angstrom2": 86.9, "film_principal_strains": [0.0236, 0.0236], "angle_as_laid_between_film_shortest_in_plane_bond_and_face_shortest_repeat_degrees": 21.8, "k_mesh": [3, 3, 1], "electron_barrier_with_HSE06_edges_eV": 1.61, "ceramic_HSE06_gap_on_its_mesh_eV": 6.66, "barrier_range_over_the_middle_atoms_eV": 0.1, "barrier_definition": "The bulk's HSE06 conduction edge, lined up on the electrostatic potential at the slab's middle atoms, less the slab's r²SCAN+rVV10 Fermi level. The range is the span of those atoms' line-ups. That span is between single sites of a thin, relaxed slab, and isn't the mean's error. In 173 test designs the innermost atoms alone moved the mean by at most about 0.25 eV.", "bulk_HSE06_and_r2SCAN_edges_seconds_on_16_CPUs": 13, "crystals": ["YOF is indexed in R-3m, with a = 3.786 Å, c = 18.834 Å, as DFT relaxed it. It started from the Crystallography Open Database's entry 2106385, which PET-MAD relaxed first."], "registry": "Every atom of the first layer ends atop one F of the ceramic, within 0.07 Å sideways.", "structure_relaxed_by_PET_MAD": {"cell_angstrom": [[-1.893, 9.836, 0.0], [-7.572, -6.558, 0.0], [0.0, 0.0, 33.82]], "elements": ["F", "F", "F", "F", "F", "F", "F", "Y", "Y", "Y", "Y", "Y", "Y", "Y", "O", "O", "O", "O", "O", "O", "O", "O", "O", "O", "O", "O", "O", "O", "Y", "Y", "Y", "Y", "Y", "Y", "Y", "F", "F", "F", "F", "F", "F", "F", "F", "F", "F", "F", "F", "F", "F", "Y", "Y", "Y", "Y", "Y", "Y", "Y", "O", "O", "O", "O", "O", "O", "O", "O", "O", "O", "O", "O", "O", "O", "Y", "Y", "Y", "Y", "Y", "Y", "Y", "F", "F", "F", "F", "F", "F", "F", "La", "La", "La", "La", "La", "La", "La", "La", "La", "La", "La", "La", "La", "La", "La", "La", "La", "La", "La", "La", "La", "La", "La", "La", "La", "La", "La", "La"], "positions_angstrom": [[-7.573, -0.001, 5.5], [-5.68, 3.278, 5.5], [-3.787, 6.556, 5.5], [-5.68, -3.28, 5.5], [-3.787, -0.001, 5.5], [-1.894, 3.278, 5.5], [-1.894, 9.835, 5.5], [-5.68, 1.092, 6.562], [-3.786, 4.37, 6.562], [-1.894, 7.649, 6.562], [-3.786, -2.187, 6.562], [-1.894, 1.092, 6.562], [-7.572, -2.187, 6.562], [-7.572, 4.37, 6.562], [-3.787, 2.185, 7.126], [-1.894, 5.464, 7.126], [-7.573, 2.185, 7.126], [-1.894, -1.094, 7.126], [-7.573, -4.373, 7.126], [-5.68, -1.094, 7.126], [-5.68, 5.464, 7.126], [-5.679, 1.092, 8.813], [-3.786, 4.371, 8.813], [-1.893, 7.65, 8.813], [-3.786, -2.187, 8.813], [-1.893, 1.092, 8.813], [-7.572, -2.187, 8.813], [-7.572, 4.371, 8.813], [-3.786, 2.185, 9.375], [-1.893, 5.464, 9.375], [-7.572, 2.185, 9.375], [-1.893, -1.094, 9.375], [-7.572, -4.372, 9.375], [-5.679, -1.094, 9.375], [-5.679, 5.464, 9.375], [-7.572, 0.0, 10.426], [-5.679, 3.279, 10.426], [-3.786, 6.558, 10.426], [-5.679, -3.279, 10.426], [-3.786, 0.0, 10.426], [-1.893, 3.279, 10.426], [0.0, 0.0, 10.426], [-3.786, 2.19, 11.854], [-1.897, 5.467, 11.852], [-7.574, 2.19, 11.852], [-1.895, -1.09, 11.854], [-7.573, -4.37, 11.854], [-5.678, -1.094, 11.852], [-5.678, 5.465, 11.855], [-7.574, 0.002, 12.811], [-5.677, 3.284, 12.823], [-3.792, 6.558, 12.825], [-5.679, -3.278, 12.821], [-3.788, -0.002, 12.816], [-1.899, 3.285, 12.819], [-1.892, 9.84, 12.814], [-5.68, 1.094, 13.427], [-3.787, 4.375, 13.449], [-1.897, 7.653, 13.431], [-3.787, -2.187, 13.442], [-1.894, 1.096, 13.435], [-7.576, -2.184, 13.43], [-7.573, 4.373, 13.438], [-7.575, 0.002, 15.15], [-5.684, 3.271, 15.172], [-3.782, 6.564, 15.182], [-5.687, -3.273, 15.166], [-3.791, 0.002, 15.161], [-1.89, 3.283, 15.177], [-1.893, 9.834, 15.167], [-5.684, 1.09, 15.639], [-3.786, 4.373, 15.681], [-1.891, 7.651, 15.642], [-3.794, -2.179, 15.667], [-1.897, 1.094, 15.638], [-7.573, -2.178, 15.642], [-7.576, 4.371, 15.658], [-3.782, 2.168, 16.867], [-1.846, 5.486, 16.89], [-7.588, 2.134, 16.893], [-1.9, -1.051, 16.881], [-7.561, -4.386, 16.886], [-5.71, -1.059, 16.876], [-5.695, 5.458, 16.809], [-11.531, 2.231, 19.376], [-13.266, 5.639, 19.362], [-11.428, 8.685, 19.401], [-9.334, 5.346, 19.377], [-15.114, 2.074, 19.396], [-17.022, 5.463, 19.402], [-13.181, -1.082, 19.278], [-14.235, 0.69, 22.109], [-13.596, 4.214, 22.132], [-13.216, 8.209, 22.311], [-10.369, 1.962, 22.151], [-10.415, 5.791, 22.186], [-17.117, 2.992, 22.316], [-14.581, -3.028, 22.167], [-15.428, -1.119, 25.3], [-14.887, 2.628, 25.3], [-14.346, 6.375, 25.3], [-11.912, 0.286, 25.3], [-11.371, 4.033, 25.3], [-10.83, 7.78, 25.3], [-8.396, 1.691, 25.3], [-12.723, 2.316, 28.32], [-12.182, 6.063, 28.32], [-11.642, 9.81, 28.32], [-9.208, 3.721, 28.32], [-16.239, 0.911, 28.32], [-15.698, 4.658, 28.32], [-13.264, -1.431, 28.32]]}, "structure_relaxed_by_DFT": {"cell_angstrom": [[-1.893, 9.836, 0.0], [-7.572, -6.558, 0.0], [0.0, 0.0, 33.82]], "elements": ["F", "F", "F", "F", "F", "F", "F", "Y", "Y", "Y", "Y", "Y", "Y", "Y", "O", "O", "O", "O", "O", "O", "O", "O", "O", "O", "O", "O", "O", "O", "Y", "Y", "Y", "Y", "Y", "Y", "Y", "F", "F", "F", "F", "F", "F", "F", "F", "F", "F", "F", "F", "F", "F", "Y", "Y", "Y", "Y", "Y", "Y", "Y", "O", "O", "O", "O", "O", "O", "O", "O", "O", "O", "O", "O", "O", "O", "Y", "Y", "Y", "Y", "Y", "Y", "Y", "F", "F", "F", "F", "F", "F", "F", "La", "La", "La", "La", "La", "La", "La", "La", "La", "La", "La", "La", "La", "La", "La", "La", "La", "La", "La", "La", "La", "La", "La", "La", "La", "La", "La", "La"], "positions_angstrom": [[-7.573, -0.001, 5.5], [-5.68, 3.278, 5.5], [-3.787, 6.556, 5.5], [-5.68, -3.28, 5.5], [-3.787, -0.001, 5.5], [-1.894, 3.278, 5.5], [-1.894, 9.835, 5.5], [-5.68, 1.092, 6.562], [-3.786, 4.37, 6.562], [-1.894, 7.649, 6.562], [-3.786, -2.187, 6.562], [-1.894, 1.092, 6.562], [-7.572, -2.187, 6.562], [-7.572, 4.37, 6.562], [-3.787, 2.185, 7.126], [-1.894, 5.464, 7.126], [-7.573, 2.185, 7.126], [-1.894, -1.094, 7.126], [-7.573, -4.373, 7.126], [-5.68, -1.094, 7.126], [-5.68, 5.464, 7.126], [-5.679, 1.092, 8.813], [-3.786, 4.371, 8.813], [-1.893, 7.65, 8.813], [-3.786, -2.187, 8.813], [-1.893, 1.092, 8.813], [-7.572, -2.187, 8.813], [-7.572, 4.371, 8.813], [-3.786, 2.185, 9.375], [-1.893, 5.464, 9.375], [-7.572, 2.185, 9.375], [-1.893, -1.094, 9.375], [-7.572, -4.372, 9.375], [-5.679, -1.094, 9.375], [-5.679, 5.464, 9.375], [-7.572, 0.0, 10.426], [-5.679, 3.279, 10.426], [-3.786, 6.558, 10.426], [-5.679, -3.279, 10.426], [-3.786, 0.0, 10.426], [-1.893, 3.279, 10.426], [0.0, 0.0, 10.426], [-3.784, 2.185, 11.788], [-1.892, 5.464, 11.787], [-7.569, 2.185, 11.788], [-1.891, -1.094, 11.788], [-7.57, -4.373, 11.788], [-5.677, -1.094, 11.787], [-5.678, 5.463, 11.789], [-7.568, -0.001, 12.829], [-5.676, 3.275, 12.83], [-3.782, 6.556, 12.827], [-5.679, -3.28, 12.828], [-3.784, -0.0, 12.829], [-1.889, 3.278, 12.829], [-1.89, 9.834, 12.83], [-5.675, 1.09, 13.391], [-3.782, 4.37, 13.388], [-1.888, 7.649, 13.388], [-3.784, -2.187, 13.386], [-1.89, 1.091, 13.388], [-7.57, -2.185, 13.388], [-7.569, 4.369, 13.389], [-7.565, -0.001, 15.095], [-5.676, 3.272, 15.093], [-3.78, 6.56, 15.092], [-5.679, -3.279, 15.088], [-3.781, -0.001, 15.095], [-1.884, 3.276, 15.095], [-1.891, 9.834, 15.096], [-5.674, 1.089, 15.661], [-3.781, 4.373, 15.652], [-1.887, 7.647, 15.655], [-3.786, -2.191, 15.645], [-1.888, 1.091, 15.652], [-7.568, -2.184, 15.657], [-7.564, 4.369, 15.651], [-3.774, 2.196, 16.692], [-1.891, 5.464, 16.704], [-7.581, 2.177, 16.709], [-1.898, -1.096, 16.715], [-7.552, -4.371, 16.705], [-5.667, -1.099, 16.714], [-5.674, 5.465, 16.679], [-11.374, 2.201, 19.204], [-13.272, 5.506, 19.19], [-11.373, 8.716, 19.242], [-9.386, 5.496, 19.184], [-15.14, 2.22, 19.244], [-17.035, 5.417, 19.225], [-13.194, -1.126, 19.224], [-14.073, 0.513, 22.375], [-13.58, 4.407, 22.342], [-13.234, 8.137, 22.37], [-10.608, 1.969, 22.329], [-10.114, 5.792, 22.297], [-17.156, 3.008, 22.386], [-14.551, -2.96, 22.338], [-15.496, -1.088, 25.271], [-14.955, 2.659, 25.271], [-14.414, 6.406, 25.271], [-11.98, 0.317, 25.271], [-11.439, 4.064, 25.271], [-10.898, 7.811, 25.271], [-8.464, 1.722, 25.271], [-12.791, 2.346, 28.291], [-12.25, 6.094, 28.291], [-11.71, 9.841, 28.291], [-9.276, 3.752, 28.291], [-16.307, 0.941, 28.291], [-15.766, 4.688, 28.291], [-13.332, -1.401, 28.291]]}, "notes_on_the_results": {"warnings": ["The first layer's atoms have moved sideways against one another by 1.3 Å in rms, so that layer has turned or rearranged under the rest of the film, and the results are for that structure. In PET-MAD this placing takes 0.89 J/m² to part, against a median of 0.70 for all 16.", "Relaxed from where they part, the two sides would give 0.92 J/m². The work to part is less, since a side lies lower when it's relaxed as it was first made."]}, "run_times": ["search of a film's placings with PET-MAD (112 atoms): 80 s on 16 vCPUs (Intel Xeon).", "r²SCAN+rVV10 relaxation of a slab, 5 runs (28 to 112 atoms): 53 to 741 s each on 16 vCPUs (AMD EPYC).", "r²SCAN+rVV10 levels of a slab (112 atoms): 87 s on 16 vCPUs (AMD EPYC)."]}